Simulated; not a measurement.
{"formula": "KNpO4", "space_group": "P2_1/c", "property": "relaxed structure and formation energy", "method": {"name": "r²SCAN", "program": "dft", "known_error": "On compounds of Pa to Cm in our tests, with or without rVV10, it missed over 50 measured formation enthalpies by 0.07 to 0.08 eV per atom and 147 volumes by 2.2% on average."}, "notes": ["A learned potential took the relaxation's first steps, and DFT finished it. No distortion of lower symmetry was looked for, except any that an order of spins or orbitals brings, so the crystal may be unstable against one.", "The values with spin–orbit coupling rest on a further run, with no atom moved. All the others leave it out. With Pa to Cm we haven't tested the coupling's effect on the formation energy against measurement, and it can differ much between functionals and between programs.", "The hull is built from a list of measured and predicted phases of these elements, in the same method. Most of those were relaxed by a learned potential and then loosely by DFT, which in a few left the potential's cell as it was.", "In our tests the cohesive energies of Th to Cm missed by up to 1 eV per atom.", "A label such as O1 counts that element's sites, in the structure's order.", "The formation energy is relative to bcc K, α-Np and O₂ molecules.", "Our list of phases has no other structure of this formula, so none was compared.", "Neptunium has no stable isotope, so this crystal is radioactive.", "Where empty 5f levels set the gap, that in r²SCAN can be far narrower than a hybrid functional's, and we haven't tested it against measurement.", "With spin–orbit coupling a gap in r²SCAN is usually too narrow, so it needn't be nearer the real one than the gap without."], "values": {"formation_energy_eV_per_atom": -2.61, "energy_above_hull_meV_per_atom": 46, "cohesive_energy_eV_per_atom": 5.37, "band_gap_eV": 1.55, "gap_is_direct": true, "least_direct_gap_eV": 1.55, "density_g_per_cm3": 5.53, "volume_Å3_per_atom": 17.03, "magnetic_order": "none", "formation_energy_with_spin_orbit_eV_per_atom": -2.657, "band_gap_with_spin_orbit_eV": 1.09, "least_direct_gap_with_spin_orbit_eV": 1.1, "dimensions_of_bonding": 3, "is_polar": false, "nearest_neighbours_Å": {"Np–O": 1.82, "K–O": 2.66}, "neighbours": {"K": "6 O (2 at 2.66 and 4 at 2.83 Å)", "Np": "6 O (2 at 1.82, 2 at 1.96 and 2 at 2.33 Å) [NpO₆ octahedron, uneven bonds]", "O1": "1 Np at 1.82 Å and 2 K at 2.66 and 2.83 Å", "O2": "2 Np at 1.96 and 2.33 Å (146° apart) and 1 K at 2.83 Å"}, "shortest_distances_of_other_pairs_Å": {"K–Np": 3.81}, "lowest_mixture_of_other_formulas": [{"formula": "K2Np2O7", "space_group": "Imma", "share_of_atoms": 0.917, "formation_energy_eV_per_atom": -2.895, "structure_is_from": "Alexandria"}, {"formula": "O2", "space_group": "C2/m", "share_of_atoms": 0.083, "formation_energy_eV_per_atom": -0.028, "structure_is_from": "the Materials Project"}], "energy_above_that_mixture_meV_per_atom": 46}, "structure": {"cell": {"a": 6.207, "b": 5.762, "c": 5.829, "beta": 101.48}, "sites": [["K", "2a", 0, 0, 0], ["Np", "2d", 0.5, 0, 0.5], ["O", "4e", 0.2201, 0.1118, 0.4593], ["O", "4e", 0.4036, 0.6985, 0.7251]], "relaxed_in": "r²SCAN", "before_relaxation": {"source": "a calculated one from the Alexandria database", "space_group": "P2_1/c", "cell": {"a": 6.373, "b": 5.74, "c": 5.991, "beta": 102.78}, "sites": [["K", "2a", 0, 0, 0], ["Np", "2d", 0.5, 0, 0.5], ["O", "4e", 0.2196, 0.1104, 0.4436], ["O", "4e", 0.4113, 0.7142, 0.7341]]}}, "notes_on_the_results": {"notes": ["Through its 6 O, Np shares corners with 4 Np (Np–O–Np 146°). That count leaves out K.", "The relaxed crystal is itself among the listed phases, one from Alexandria.", "No moments survive from a start with parallel spins.", "The band gap is direct, at Γ. The conduction bands are as low at the zone-boundary point k = (0.5, 0, 0), to within 0.01 eV. Here k is in the reciprocal axes of the conventional cell."]}, "run_times": {"relaxation_and_ground_state": ["The learned potential PET-OMat, first guess at the structure, which DFT may not use (12 atoms): 7 s on 4 vCPUs (Intel Xeon).", "r²SCAN single point, 3 runs (12 atoms): from 14 s (36 k-points) to 68 s (200 k-points) on 4 vCPUs (Intel Xeon), summing to 2.1 min.", "r²SCAN single point (12 atoms, 40 k-points, spin-polarised): 19 s on 16 vCPUs (Intel Xeon).", "r²SCAN relaxation (12 atoms, 40 k-points, 11 steps): 80 s on 4 vCPUs (Intel Xeon).", "r²SCAN single point with band energies (12 atoms, 48 k-points, bands at 112 k-points): 11 s on 16 vCPUs (Intel Xeon).", "r²SCAN single point with band energies (12 atoms, 48 k-points, bands at 34 k-points): 31 s on 4 vCPUs (Intel Xeon).", "r²SCAN+SOC single point with band energies, 2 runs (12 atoms, 36 k-points): 40 s (bands at 13 k-points) and 4.0 min (with a search for the band edges over many further k-points) on 16 vCPUs (Intel Xeon).", "Together these used 1.7 vCPU-hours."]}}